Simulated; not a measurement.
{"formula": "CoIr2Zn", "space_group": "R3m", "property": "magnetocrystalline anisotropy and orbital moments", "method": {"name": "r²SCAN with spin–orbit coupling, in the projected form, by second variation, summed by tetrahedra", "program": "dft", "known_error": "On 20 ferromagnetic metals in our tests, given their measured structures and orders, it had the measured easy direction for 16 and the anisotropy constant within a factor of two for 10, but another order can reverse its sign. r²SCAN has no unique form for spins that can tilt. On 60 random magnets with small cells, in the DFT code but with smearing, older PAW data and coarser k-meshes, the spin–orbit part in its multicollinear form, which we trust less, differed from the projected form's by a median of 21%, and had the other sign for 6. In the projected form, second variation came within 10% of self-consistent runs for 56 of the 58 of those that had both."}, "notes": ["With so heavy an element, second variation can be a third off a self-consistent result.", "The anisotropy is for 0 K, and includes the dipolar energy. We haven't tested the orbital moments against measurements.", "An element's sites are numbered as they come in the structure.", "The remaining notes are on the crystal's structure and ground state.", "r²SCAN puts the magnetic metals Cr, Fe and Co too low in energy beside many of their compounds, so one that has been made can seem unstable, most of all where that element is among its competing phases.", "r²SCAN can give a metal moments that are too large, or that the real one lacks, and can choose the wrong order."], "values": {"anisotropy_constant_MJ_per_m3": -6.95, "anisotropy_energy_meV_per_magnetic_atom": -2.3, "easy_plane_at_right_angles_to": "c", "direction_is_clear_of_the_k_point_error": true, "field_that_turns_it_out_of_the_plane_T": 31, "spin_magnetisation_T": 0.57, "orbital_moments_μB": {"spins along c": {"Co": 0.116, "Ir1": 0.027, "Ir2": 0.025}, "spins along a": {"Co": 0.056, "Ir1": 0.07, "Ir2": 0.067}}}, "structure": {"cell": {"a": 2.709, "c": 25.184}, "sites": [["Co", "3a", 0, 0, 0], ["Ir", "3a", 0, 0, 0.4146], ["Ir", "3a", 0, 0, 0.5852], ["Zn", "3a", 0, 0, 0.1667]], "relaxed_in": "r²SCAN", "starting_structure": "a calculated one from the Alexandria database"}, "ground_state": {"method": "r²SCAN", "program": "dft", "energy_above_hull_meV_per_atom": 36, "magnetic_order": "ferromagnetic"}, "notes_on_the_results": {"notes": ["Spin–orbit coupling is added to the collinear state by second variation. In r²SCAN the spin moments within atomic spheres are Co 2.12, Ir1 0.33, Ir2 0.32 μB. The magnetic atoms are taken to be those of Co.", "The spins lie in the plane at right angles to c. Along c they cost 2.31 meV per magnetic atom more, so K = −6.95 MJ/m³, to within about 0.45 from the k-points and how they are summed.", "In meV per magnetic atom, the energy along a less that along c is made of −2.00 from spin–orbit coupling in second variation with smearing, −0.26 from removing the smearing and −0.05 from the dipolar fields between the atoms (without a sample's shape). Half the change in each element's spin–orbit energy is Co +0.37, Ir −2.78, Zn +0.01. That splits what two elements cause together equally between them, and would add up to the first part if second order were exact.", "Orbital moments are means over a site's atoms, projected on orthogonalised (Löwdin) atomic orbitals, in second variation, and positive where parallel to the atom's spin.", "As a magnet it has no easy axis, and so no magnetic hardness.", "The dipolar part is summed over the spin density of the run without spin–orbit coupling. It leaves out each atom's field on itself, taking an atom to be all the points that lie nearest to it.", "In its projected form, r²SCAN sees the spin density only along the direction that is being tested, so a tilt of the spins away from that direction has no exchange field.", "The finest k-mesh has 21,168 points. The directions' energies are summed on it by tetrahedra, which have no smearing but converge more slowly with the k-mesh. The density, the spin and orbital moments and the elements' shares have a Gaussian smearing of 0.1 eV. The PAW data and the cutoff, of 627 eV, are the defaults of the DFT code."]}, "run_times": {"this_property": ["r²SCAN single point (4 atoms, 784 k-points, spin-polarised): 23 s on 4 vCPUs (Intel Xeon).", "NumPy and SciPy, dipolar sum over the spin density: 2 s on 4 vCPUs (Intel Xeon).", "r²SCAN single point with force-theorem magnetic anisotropy, continued from the converged state, 2 runs (4 atoms, 784 k-points, spin-polarised): 2.8 min (6,272-point k-mesh for the non-self-consistent bands) and 5.7 min (21,168-point k-mesh for the non-self-consistent bands) on 4 vCPUs (Intel Xeon).", "Together these used 35 vCPU-minutes."]}}